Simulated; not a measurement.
{"formula": "La3ONS2", "space_group": "C2/m", "property": "point defect", "of": {"defect": "Mg on La's site", "site": ["La", "4i", 0.2014, 0, 0.6706]}, "method": {"name": "HSE06 supercell at one k-point, with the atoms held where r²SCAN left them after a search in PBEsol, and corrected for its size", "program": "VASP 6.6.1, with our DFT code for the band gap and the permittivities, and pydefect 0.10.1 for the correction"}, "notes": ["Only the nearest neighbours are listed, so longer bonds may be left out.", "The remaining notes are on the crystal's structure and ground state.", "The gap in r²SCAN is typically 20 to 30% too narrow, by our tests."], "caution": "Some of these results are doubtful; see the notes after them.", "structure": {"cell": {"a": 15.88, "b": 4.091, "c": 10.07, "beta": 97.78}, "sites": [["La", "4i", 0.0447, 0, 0.2696], ["La", "4i", 0.2014, 0, 0.6706], ["La", "4i", 0.3854, 0, 0.0481], ["O", "4i", 0.4663, 0, 0.8565], ["N", "4i", 0.1013, 0, 0.8105], ["S", "4i", 0.2108, 0, 0.1552], ["S", "4i", 0.369, 0, 0.5235]], "relaxed_in": "r²SCAN", "starting_structure": "a calculated one, made by putting other elements into a structure from the Materials Project or the Crystallography Open Database and relaxing it with the learned potential PET-OMat"}, "values": {"host_band_gap_eV": 2.93, "stable_charges": [0, -1], "transition_levels": [{"charges": "0/-1", "above_valence_band_eV": 0.78, "below_conduction_band_eV": 2.15}]}, "ground_state": {"method": "r²SCAN", "program": "our DFT code", "energy_above_hull_meV_per_atom": 4, "magnetic_order": "none"}, "notes_on_the_results": {"notes": ["Charges from +1 to −1 were calculated, in a supercell of 56 atoms whose images lie 10.0 Å apart. There, at one mean-value k-point, away from Γ, VASP relaxed eleven defect structures with PBEsol, and then, with r²SCAN, the best at each charge that the defect held. A relaxation stops, often at its first step in the second functional, once it is predicted to gain under 4 meV more in the first or 8 meV in the second, and that gain is counted. One that runs out of steps may have up to 50 meV left. The size correction (after Kumagai and Oba) uses a static permittivity of 15.0 to 19.7 by axis. Of three sites it is on the one that is lowest at a charge of −1, by 0.33 and 0.60 eV in PBEsol. Its other charges were started only there, and on another site its levels may differ.", "VASP then ran HSE06 on two of the defect's structures and on the perfect cell, with the atoms held. Those are the states that were stable in r²SCAN or might become so, and the hybrid hasn't tested any other charge. The valence-band top is the perfect cell's highest level, moved by r²SCAN's step from its k-point to the true top, and the gap of 2.9 eV is HSE06's by our DFT code.", "As the Fermi level rises through the gap, the defect's charge goes from 0 to −1. (0/−1) lies 0.78 eV above the valence-band top and 2.15 eV below the conduction-band bottom. No positive state was found to be stable in the gap.", "Counting from the valence-band top, the study from r²SCAN's energies, in the same gap, has (0/−1) at 0.81 eV.", "At a charge of −1, it has 1 N at 2.03 Å and 4 S at 2.70 to 2.91 Å, where La had 1 N at 2.26 Å and 4 S at 2.93 Å, and lies 0.4 Å off the site. At a charge of 0, with one unpaired electron and 76% of the atoms' spin on one N, it has 1 N at 2.09 Å and 4 S at 2.72 to 2.82 Å, where La had 1 N at 2.26 Å and 4 S at 2.93 Å.", "Much of the conduction-band bottom lies on La, whose 4f levels r²SCAN misplaces, so the defect's levels are less sure than usual.", "HSE06 often makes so wide a gap too narrow, by a few tenths of an eV or, in the widest, by over 2 eV, so levels may lie further from one edge or both than is given, and one just inside the true gap may be missed."], "on_the_method": {"known_error": "Only two deep acceptors' levels were checked, which were 0.06 and 0.13 eV deeper than measured."}}, "run_times": {"this_property": ["Our DFT code, r²SCAN single point (14 atoms, 36 k-points): 15 s on 4 vCPUs (Intel Xeon).", "Our DFT code, HSE06 single point with band energies (14 atoms, 36 k-points, bands at 3 k-points): 3.4 min on 16 vCPUs (Intel Xeon).", "Our DFT code, r²SCAN single point with band energies (14 atoms, 60 k-points, bands at 4 k-points): 25 s on 4 vCPUs (Intel Xeon).", "Our DFT code, r²SCAN DFPT Γ-point phonons, permittivity and Born charges with their ground state (14 atoms, 60 k-points, further k-points of its own for the field's response): 52 s on 16 vCPUs (AMD EPYC).", "pydefect, finite-size charge corrections, 11 runs: 2 to 4 s each on 4 vCPUs, summing to 25 s.", "Its runs, timed or not, include those on the perfect crystal, and the semilocal search for the defect's structures."]}}